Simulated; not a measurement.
{"material": "amorphous Al₀.₈Nb₀.₂O₁.₇ on GaN", "family": "amorphous insulators on GaN and silicon carbide", "design": {"channel": "GaN", "host": "Al", "guest": "Nb", "share": 0.2, "nitrogen": 0}, "what": "one periodic stack of amorphous Al₀.₈Nb₀.₂O₁.₇ and GaN(0001), with two interfaces", "formula": "Al37Ga120Nb9H18N120O87", "method": "Quenched from the melt with the learned potential PET-MAD, and partly relaxed in r²SCAN with the channel's inner planes held. The barriers use this stack's line-up, HSE06 edges for the channel, and dielectric-dependent PBE0 edges for the vibrating glass. The channel is two mirrored halves, whose backs are capped with hydrogen and face each other across a gap.", "check_against_measurements": {"summary": "Barriers for holes were compared with 18 photoemission values from three groups, mostly of simple oxides on GaN. A change of insulator within one group's values was 0.63 eV off, against 1.03 eV for predicting no change, but among the metal oxides alone it was hardly better than predicting no change. Barriers for electrons failed the same check (1.6 eV off, no better than no change), and oxynitrides, the interface's own dipole and the other properties are unchecked.", "properties": {"barrier for holes": {"bar": "missed, with an error in a change of 0.63 eV, where 0.5 was allowed and predicting no change gives 1.03", "least_change_taken_as_resolved": "0.65 eV"}}, "failed": {"barrier for electrons": "an error in a change of 1.63 eV, against a bar of 0.50 and 1.60 for predicting no change"}}, "known_limit": "Against 12 measured cases on GaN and SiC, ten of this method's conduction edges were within about 0.8 eV, as often high as low. MgO's was about 3 eV too low, and that of an oxide of Al and Ti 1.5 eV too high. So a change in the barrier for electrons between insulators was no better than predicting none.", "caveats": ["By our own rule, a cell is partly crystallised if its cations' strongest Bragg peak is over half a perfect crystal's. Glassy ones have 0.15 to 0.4 of it, and some lie between.", "The hybrid's gaps of these glasses can miss those of real films by about 2 eV either way. Silica's is 9.9 eV against a measured 8.9 (Afanas'ev and Stesmans, 2000), and MgO's barriers on GaN are 2.3 eV for holes and 0.1 for electrons, against a measured 1.2 and 2.8 (Supardan and colleagues, 2019)."], "against_photoemission": "This very pair wasn't compared. In the check's Al₂O₃ on GaN, the insulator's conduction edge over the channel's valence edge is 0.13 eV above the median of 3 series of measurements (whose values span 0.8 eV), and the barrier for holes is within 0.1 eV of the median of 2 series of measurements (whose values span 0.8 eV). This design may miss by another amount.", "quench_ps": 13.8, "partly_crystallised": false, "strongest_bragg_peak_of_the_cations": 0.199, "barriers_ev": {"electrons": 2.409, "holes": 1.11}, "r2scan_gap_at_one_k_point_ev": 1.621, "largest_force_left_ev_angstrom": 0.436, "structure_from_learned_potential": {"lattice_angstrom": [[9.567, 5.524, 0.0], [-9.567, 5.524, 0.0], [0.0, 0.0, 46.196]], "sites_fractional": [["Ga", 0.0043, 0.5049, 0.6023], ["Ga", 0.1649, 0.8334, 0.6114], ["Ga", 0.9991, 0.0025, 0.6004], ["Ga", 0.166, 0.3357, 0.6069], ["Ga", 0.3344, 0.6703, 0.6081], ["Ga", 0.3258, 0.1621, 0.6108], ["Ga", 0.5033, 0.5002, 0.6071], ["Ga", 0.6649, 0.8353, 0.6049], ["Ga", 0.5, 0.0024, 0.6079], ["Ga", 0.6708, 0.3297, 0.6098], ["Ga", 0.8317, 0.6708, 0.6083], ["Ga", 0.8372, 0.1681, 0.6063], ["N", 0.1714, 0.6744, 0.5927], ["N", 0.3287, 0.9993, 0.595], ["N", 0.1654, 0.1703, 0.5926], ["N", 0.3362, 0.5019, 0.5941], ["N", 0.4982, 0.8347, 0.5933], ["N", 0.5002, 0.3281, 0.5963], ["N", 0.6675, 0.6682, 0.5925], ["N", 0.8313, 0.9984, 0.5915], ["N", 0.6703, 0.1683, 0.5932], ["N", 0.8304, 0.5024, 0.5946], ["N", 0.9991, 0.8342, 0.5938], ["N", 0.0026, 0.3354, 0.5915], ["Ga", 0.1688, 0.6694, 0.551], ["Ga", 0.332, 0.9996, 0.5526], ["Ga", 0.1685, 0.1688, 0.5504], ["Ga", 0.334, 0.5009, 0.5516], ["Ga", 0.4989, 0.8335, 0.5512], ["Ga", 0.5, 0.3317, 0.5526], ["Ga", 0.6671, 0.6667, 0.5508], ["Ga", 0.832, 0.9999, 0.5496], ["Ga", 0.6668, 0.167, 0.5514], ["Ga", 0.8313, 0.4996, 0.5515], ["Ga", 0.0005, 0.8316, 0.551], ["Ga", 0.0006, 0.3328, 0.5502], ["N", 0.0, 0.5, 0.5373], ["N", 0.1667, 0.8333, 0.5373], ["N", 0.0, 0.0, 0.5373], ["N", 0.1667, 0.3333, 0.5373], ["N", 0.3333, 0.6667, 0.5373], ["N", 0.3333, 0.1667, 0.5373], ["N", 0.5, 0.5, 0.5373], ["N", 0.6667, 0.8333, 0.5373], ["N", 0.5, 0.0, 0.5373], ["N", 0.6667, 0.3333, 0.5373], ["N", 0.8333, 0.6667, 0.5373], ["N", 0.8333, 0.1667, 0.5373], ["Ga", 0.0, 0.5, 0.4949], ["Ga", 0.1667, 0.8333, 0.4949], ["Ga", 0.0, 0.0, 0.4949], ["Ga", 0.1667, 0.3333, 0.4949], ["Ga", 0.3333, 0.6667, 0.4949], ["Ga", 0.3333, 0.1667, 0.4949], ["Ga", 0.5, 0.5, 0.4949], ["Ga", 0.6667, 0.8333, 0.4949], ["Ga", 0.5, 0.0, 0.4949], ["Ga", 0.6667, 0.3333, 0.4949], ["Ga", 0.8333, 0.6667, 0.4949], ["Ga", 0.8333, 0.1667, 0.4949], ["N", 0.1667, 0.6667, 0.4811], ["N", 0.3333, 1.0, 0.4811], ["N", 0.1667, 0.1667, 0.4811], ["N", 0.3333, 0.5, 0.4811], ["N", 0.5, 0.8333, 0.4811], ["N", 0.5, 0.3333, 0.4811], ["N", 0.6667, 0.6667, 0.4811], ["N", 0.8333, 1.0, 0.4811], ["N", 0.6667, 0.1667, 0.4811], ["N", 0.8333, 0.5, 0.4811], ["N", 0.0, 0.8333, 0.4811], ["N", 1.0, 0.3333, 0.4811], ["Ga", 0.1667, 0.6667, 0.4387], ["Ga", 0.3333, 1.0, 0.4387], ["Ga", 0.1667, 0.1667, 0.4387], ["Ga", 0.3333, 0.5, 0.4387], ["Ga", 0.5, 0.8333, 0.4387], ["Ga", 0.5, 0.3333, 0.4387], ["Ga", 0.6667, 0.6667, 0.4387], ["Ga", 0.8333, 1.0, 0.4387], ["Ga", 0.6667, 0.1667, 0.4387], ["Ga", 0.8333, 0.5, 0.4387], ["Ga", 0.0, 0.8333, 0.4387], ["Ga", 1.0, 0.3333, 0.4387], ["N", 0.0, 0.5, 0.4248], ["N", 0.1667, 0.8333, 0.4248], ["N", 0.0, 0.0, 0.4248], ["N", 0.1667, 0.3333, 0.4248], ["N", 0.3333, 0.6667, 0.4248], ["N", 0.3333, 0.1667, 0.4248], ["N", 0.5, 0.5, 0.4248], ["N", 0.6667, 0.8333, 0.4248], ["N", 0.5, 0.0, 0.4248], ["N", 0.6667, 0.3333, 0.4248], ["N", 0.8333, 0.6667, 0.4248], ["N", 0.8333, 0.1667, 0.4248], ["Ga", 0.0, 0.5, 0.3825], ["Ga", 0.1667, 0.8333, 0.3825], ["Ga", 0.0, 0.0, 0.3825], ["Ga", 0.1667, 0.3333, 0.3825], ["Ga", 0.3333, 0.6667, 0.3825], ["Ga", 0.3333, 0.1667, 0.3825], ["Ga", 0.5, 0.5, 0.3825], ["Ga", 0.6667, 0.8333, 0.3825], ["Ga", 0.5, 0.0, 0.3825], ["Ga", 0.6667, 0.3333, 0.3825], ["Ga", 0.8333, 0.6667, 0.3825], ["Ga", 0.8333, 0.1667, 0.3825], ["N", 0.1667, 0.6667, 0.3686], ["N", 0.3333, 1.0, 0.3686], ["N", 0.1667, 0.1667, 0.3686], ["N", 0.3333, 0.5, 0.3686], ["N", 0.5, 0.8333, 0.3686], ["N", 0.5, 0.3333, 0.3686], ["N", 0.6667, 0.6667, 0.3686], ["N", 0.8333, 1.0, 0.3686], ["N", 0.6667, 0.1667, 0.3686], ["N", 0.8333, 0.5, 0.3686], ["N", 0.0, 0.8333, 0.3686], ["N", 1.0, 0.3333, 0.3686], ["H", 0.3333, 1.0, 0.3465], ["H", 0.1667, 0.1667, 0.3465], ["H", 0.3333, 0.5, 0.3465], ["H", 0.5, 0.8333, 0.3465], ["H", 0.6667, 0.6667, 0.3465], ["H", 0.6667, 0.1667, 0.3465], ["H", 0.8333, 0.5, 0.3465], ["H", 0.0, 0.8333, 0.3465], ["H", 1.0, 0.3333, 0.3465], ["Ga", 0.9944, 0.4932, 0.0005], ["Ga", 0.1603, 0.8265, 0.001], ["Ga", 0.9906, 0.9968, 0.9968], ["Ga", 0.1649, 0.331, 0.9997], ["Ga", 0.3319, 0.6634, 1.0], ["Ga", 0.3263, 0.1642, 0.0027], ["Ga", 0.4965, 0.4997, 0.0013], ["Ga", 0.6649, 0.8261, 1.0], ["Ga", 0.4946, 0.9954, 0.0019], ["Ga", 0.661, 0.3277, 0.0019], ["Ga", 0.8323, 0.6653, 0.0003], ["Ga", 0.8315, 0.1645, 0.0012], ["N", 0.1636, 0.6603, 0.0138], ["N", 0.3267, 0.9954, 0.0145], ["N", 0.1568, 0.1588, 0.0138], ["N", 0.3304, 0.4998, 0.0148], ["N", 0.499, 0.8304, 0.0135], ["N", 0.4966, 0.3322, 0.0147], ["N", 0.6659, 0.6616, 0.0147], ["N", 0.827, 0.9955, 0.0138], ["N", 0.6621, 0.161, 0.0148], ["N", 0.8283, 0.4965, 0.0141], ["N", 0.9981, 0.8345, 0.0134], ["N", 0.9989, 0.3312, 0.0143], ["Ga", 0.1666, 0.6655, 0.0563], ["Ga", 0.3323, 0.9993, 0.0567], ["Ga", 0.1642, 0.1651, 0.056], ["Ga", 0.3327, 0.5, 0.0565], ["Ga", 0.5003, 0.8327, 0.0562], ["Ga", 0.5, 0.3338, 0.0568], ["Ga", 0.6669, 0.666, 0.0566], ["Ga", 0.8331, 0.9993, 0.056], ["Ga", 0.6665, 0.1658, 0.0568], ["Ga", 0.833, 0.5001, 0.0564], ["Ga", 1.0, 0.8346, 0.0558], ["Ga", 0.0006, 0.3335, 0.0563], ["N", 0.0, 0.5, 0.0701], ["N", 0.1667, 0.8333, 0.0701], ["N", 0.0, 0.0, 0.0701], ["N", 0.1667, 0.3333, 0.0701], ["N", 0.3333, 0.6667, 0.0701], ["N", 0.3333, 0.1667, 0.0701], ["N", 0.5, 0.5, 0.0701], ["N", 0.6667, 0.8333, 0.0701], ["N", 0.5, 0.0, 0.0701], ["N", 0.6667, 0.3333, 0.0701], ["N", 0.8333, 0.6667, 0.0701], ["N", 0.8333, 0.1667, 0.0701], ["Ga", 0.0, 0.5, 0.1124], ["Ga", 0.1667, 0.8333, 0.1124], ["Ga", 0.0, 0.0, 0.1124], ["Ga", 0.1667, 0.3333, 0.1124], ["Ga", 0.3333, 0.6667, 0.1124], ["Ga", 0.3333, 0.1667, 0.1124], ["Ga", 0.5, 0.5, 0.1124], ["Ga", 0.6667, 0.8333, 0.1124], ["Ga", 0.5, 0.0, 0.1124], ["Ga", 0.6667, 0.3333, 0.1124], ["Ga", 0.8333, 0.6667, 0.1124], ["Ga", 0.8333, 0.1667, 0.1124], ["N", 0.1667, 0.6667, 0.1263], ["N", 0.3333, 1.0, 0.1263], ["N", 0.1667, 0.1667, 0.1263], ["N", 0.3333, 0.5, 0.1263], ["N", 0.5, 0.8333, 0.1263], ["N", 0.5, 0.3333, 0.1263], ["N", 0.6667, 0.6667, 0.1263], ["N", 0.8333, 1.0, 0.1263], ["N", 0.6667, 0.1667, 0.1263], ["N", 0.8333, 0.5, 0.1263], ["N", 0.0, 0.8333, 0.1263], ["N", 1.0, 0.3333, 0.1263], ["Ga", 0.1667, 0.6667, 0.1687], ["Ga", 0.3333, 1.0, 0.1687], ["Ga", 0.1667, 0.1667, 0.1687], ["Ga", 0.3333, 0.5, 0.1687], ["Ga", 0.5, 0.8333, 0.1687], ["Ga", 0.5, 0.3333, 0.1687], ["Ga", 0.6667, 0.6667, 0.1687], ["Ga", 0.8333, 1.0, 0.1687], ["Ga", 0.6667, 0.1667, 0.1687], ["Ga", 0.8333, 0.5, 0.1687], ["Ga", 0.0, 0.8333, 0.1687], ["Ga", 1.0, 0.3333, 0.1687], ["N", 0.0, 0.5, 0.1825], ["N", 0.1667, 0.8333, 0.1825], ["N", 0.0, 0.0, 0.1825], ["N", 0.1667, 0.3333, 0.1825], ["N", 0.3333, 0.6667, 0.1825], ["N", 0.3333, 0.1667, 0.1825], ["N", 0.5, 0.5, 0.1825], ["N", 0.6667, 0.8333, 0.1825], ["N", 0.5, 0.0, 0.1825], ["N", 0.6667, 0.3333, 0.1825], ["N", 0.8333, 0.6667, 0.1825], ["N", 0.8333, 0.1667, 0.1825], ["Ga", 0.0, 0.5, 0.2249], ["Ga", 0.1667, 0.8333, 0.2249], ["Ga", 0.0, 0.0, 0.2249], ["Ga", 0.1667, 0.3333, 0.2249], ["Ga", 0.3333, 0.6667, 0.2249], ["Ga", 0.3333, 0.1667, 0.2249], ["Ga", 0.5, 0.5, 0.2249], ["Ga", 0.6667, 0.8333, 0.2249], ["Ga", 0.5, 0.0, 0.2249], ["Ga", 0.6667, 0.3333, 0.2249], ["Ga", 0.8333, 0.6667, 0.2249], ["Ga", 0.8333, 0.1667, 0.2249], ["N", 0.1667, 0.6667, 0.2387], ["N", 0.3333, 1.0, 0.2387], ["N", 0.1667, 0.1667, 0.2387], ["N", 0.3333, 0.5, 0.2387], ["N", 0.5, 0.8333, 0.2387], ["N", 0.5, 0.3333, 0.2387], ["N", 0.6667, 0.6667, 0.2387], ["N", 0.8333, 1.0, 0.2387], ["N", 0.6667, 0.1667, 0.2387], ["N", 0.8333, 0.5, 0.2387], ["N", 0.0, 0.8333, 0.2387], ["N", 1.0, 0.3333, 0.2387], ["H", 0.3333, 1.0, 0.2608], ["H", 0.1667, 0.1667, 0.2608], ["H", 0.3333, 0.5, 0.2608], ["H", 0.5, 0.8333, 0.2608], ["H", 0.6667, 0.6667, 0.2608], ["H", 0.6667, 0.1667, 0.2608], ["H", 0.8333, 0.5, 0.2608], ["H", 0.0, 0.8333, 0.2608], ["H", 1.0, 0.3333, 0.2608], ["O", 0.1178, 0.4764, 0.8303], ["Al", 0.407, 0.5438, 0.7804], ["O", 0.5857, 0.9765, 0.8907], ["O", 0.2139, 0.3659, 0.8783], ["O", 0.9518, 0.8336, 0.6998], ["O", 0.1069, 0.0666, 0.8698], ["O", 0.6238, 0.2379, 0.8701], ["Al", 0.0637, 0.1941, 0.8761], ["Al", 0.5716, 0.0659, 0.7704], ["O", 0.5186, 0.6679, 0.9058], ["Al", 0.1809, 0.7166, 0.8857], ["Al", 0.4809, 0.154, 0.9486], ["Nb", 0.815, 0.5737, 0.8871], ["O", 0.18, 0.3562, 0.648], ["O", 0.089, 0.8867, 0.7676], ["Al", 0.053, 0.6001, 0.8272], ["Al", 0.8164, 0.8097, 0.9399], ["Al", 0.2485, 0.51, 0.8559], ["O", 0.9129, 0.9768, 0.7398], ["O", 0.1221, 0.8116, 0.6492], ["Al", 0.866, 0.0588, 0.7696], ["O", 0.48, 0.6949, 0.8013], ["Al", 0.5549, 0.1435, 0.8331], ["O", 0.5087, 0.1858, 0.6931], ["O", 0.3242, 0.3253, 0.6978], ["O", 0.42, 0.519, 0.8474], ["Al", 0.818, 0.0498, 0.8397], ["O", 0.2637, 0.1514, 0.6472], ["O", 0.8621, 0.6569, 0.7507], ["O", 0.4698, 0.614, 0.6872], ["Nb", 0.4752, 0.4767, 0.7151], ["O", 0.055, 0.1865, 0.9167], ["O", 0.5546, 0.5308, 0.6457], ["Nb", 0.6661, 0.7683, 0.8127], ["O", 0.0616, 0.1262, 0.7809], ["O", 0.0367, 0.1366, 0.6879], ["Al", 0.3198, 0.8251, 0.9456], ["O", 0.8451, 0.1947, 0.962], ["Al", 0.8561, 0.3667, 0.7736], ["O", 0.1903, 0.3265, 0.9619], ["O", 0.5105, 0.0174, 0.646], ["O", 0.2031, 0.5689, 0.6959], ["Al", 0.6279, 0.8369, 0.8888], ["Al", 0.9884, 0.6498, 0.944], ["O", 0.677, 0.5972, 0.7065], ["Nb", 0.3958, 0.1448, 0.7253], ["Al", 0.3724, 0.7054, 0.6848], ["O", 0.0334, 0.6621, 0.9079], ["O", 0.69, 0.0176, 0.7527], ["O", 0.9157, 0.2415, 0.7821], ["Al", 0.287, 0.8946, 0.8228], ["O", 0.0171, 0.4991, 0.6413], ["O", 0.9319, 0.9772, 0.9582], ["Nb", 0.6577, 0.6918, 0.668], ["O", 0.227, 0.4443, 0.7824], ["O", 0.6556, 0.7724, 0.9613], ["O", 0.4502, 0.9882, 0.9616], ["O", 0.1728, 0.7603, 0.8495], ["Al", 0.9014, 0.1782, 0.6785], ["Al", 0.4097, 0.4477, 0.883], ["O", 0.1764, 0.742, 0.7987], ["O", 0.2493, 0.265, 0.8201], ["Al", 0.0346, 0.0077, 0.7112], ["O", 0.9409, 0.4471, 0.7424], ["O", 0.524, 0.2759, 0.8171], ["O", 0.3448, 0.1704, 0.7683], ["O", 0.4149, 0.3543, 0.9137], ["Al", 0.1783, 0.0551, 0.7831], ["O", 0.4495, 0.0304, 0.7425], ["O", 0.2082, 0.0547, 0.7158], ["O", 0.7017, 0.7615, 0.7674], ["Al", 0.4407, 0.3801, 0.8277], ["Nb", 0.7926, 0.7638, 0.7346], ["O", 0.7153, 0.314, 0.6509], ["O", 0.8297, 0.693, 0.6494], ["O", 0.9688, 0.3588, 0.6861], ["Al", 0.8792, 0.4294, 0.6662], ["O", 0.3553, 0.1922, 0.9628], ["Al", 0.1512, 0.4911, 0.6611], ["O", 0.8654, 0.1126, 0.8799], ["Al", 0.8091, 0.3382, 0.9425], ["Al", 0.3349, 0.3317, 0.947], ["O", 0.3957, 0.0129, 0.8536], ["Al", 0.2377, 0.1275, 0.8454], ["Al", 0.207, 0.236, 0.6692], ["O", 0.9985, 0.1939, 0.8378], ["O", 0.6462, 0.2836, 0.9621], ["Nb", 0.8783, 0.1055, 0.9268], ["O", 0.665, 0.2585, 0.7737], ["O", 0.8317, 0.7305, 0.9064], ["O", 0.1408, 0.7025, 0.734], ["O", 0.4687, 0.5008, 0.9614], ["O", 0.9411, 0.5777, 0.6885], ["O", 0.8052, 0.9718, 0.8043], ["O", 0.7053, 0.8367, 0.7041], ["Al", 0.608, 0.1425, 0.6704], ["O", 0.8807, 0.1525, 0.6424], ["O", 0.9548, 0.4877, 0.9609], ["Al", 0.7252, 0.1577, 0.8785], ["O", 0.2158, 0.0091, 0.8174], ["O", 0.6935, 0.8638, 0.8524], ["O", 0.3927, 0.2737, 0.862], ["O", 0.7866, 0.4557, 0.9186], ["O", 0.914, 0.5614, 0.8555], ["O", 0.4629, 0.1412, 0.9118], ["Al", 0.6374, 0.9491, 0.7145], ["Al", 0.52, 0.3099, 0.7787], ["O", 0.4884, 0.4493, 0.7914], ["O", 0.7256, 0.105, 0.6923], ["Nb", 0.0969, 0.2936, 0.803], ["O", 0.4289, 0.5591, 0.743], ["O", 0.5205, 0.3541, 0.7385], ["O", 0.796, 0.2262, 0.914], ["O", 0.8672, 0.6947, 0.9605], ["O", 0.2679, 0.6267, 0.882], ["O", 0.939, 0.525, 0.7954], ["O", 0.4676, 0.8577, 0.7027], ["O", 0.7215, 0.6536, 0.8229], ["O", 0.7107, 0.126, 0.8391], ["O", 0.6664, 0.8301, 0.6451], ["Nb", 0.0473, 0.7003, 0.7661], ["Al", 0.439, 0.9984, 0.8893], ["O", 0.308, 0.8568, 0.9091], ["Al", 0.0462, 0.5381, 0.714], ["O", 0.3089, 0.6515, 0.6478], ["Al", 0.5198, 0.2952, 0.8888], ["Al", 0.4952, 0.6565, 0.9435], ["O", 0.6158, 0.4815, 0.8794], ["O", 0.4744, 0.0061, 0.8035], ["Al", 0.9819, 0.7404, 0.6721], ["O", 0.7629, 0.912, 0.9164], ["O", 0.1551, 0.7816, 0.9612], ["O", 0.3671, 0.7, 0.9584]]}, "structure_after_r2scan": {"lattice_angstrom": [[9.567, 5.524, 0.0], [-9.567, 5.524, 0.0], [0.0, 0.0, 46.196]], "sites_fractional": [["Ga", 0.006, 0.5051, 0.6024], ["Ga", 0.166, 0.8342, 0.6111], ["Ga", 0.999, 0.0045, 0.6018], ["Ga", 0.1675, 0.3354, 0.6073], ["Ga", 0.3352, 0.67, 0.6083], ["Ga", 0.3278, 0.1631, 0.6103], ["Ga", 0.505, 0.5005, 0.6074], ["Ga", 0.6654, 0.8348, 0.605], ["Ga", 0.5016, 0.0029, 0.6079], ["Ga", 0.6735, 0.3299, 0.6098], ["Ga", 0.8335, 0.6719, 0.6083], ["Ga", 0.8394, 0.1665, 0.6067], ["N", 0.1727, 0.6748, 0.5927], ["N", 0.3308, 0.0, 0.5949], ["N", 0.1663, 0.1704, 0.5928], ["N", 0.3376, 0.5019, 0.5942], ["N", 0.4989, 0.8346, 0.5934], ["N", 0.5028, 0.329, 0.5961], ["N", 0.6688, 0.6683, 0.5925], ["N", 0.8308, 0.9971, 0.5912], ["N", 0.6732, 0.1688, 0.5934], ["N", 0.8325, 0.5032, 0.5947], ["N", 0.0004, 0.8363, 0.594], ["N", 0.004, 0.3353, 0.5918], ["Ga", 0.1691, 0.6696, 0.5511], ["Ga", 0.3323, 0.9996, 0.5526], ["Ga", 0.1681, 0.1685, 0.5507], ["Ga", 0.3341, 0.5008, 0.5518], ["Ga", 0.499, 0.8334, 0.5514], ["Ga", 0.5004, 0.3319, 0.5526], ["Ga", 0.6672, 0.6668, 0.551], ["Ga", 0.8322, 0.9996, 0.5498], ["Ga", 0.6674, 0.1671, 0.5515], ["Ga", 0.8316, 0.4999, 0.5516], ["Ga", 0.0005, 0.8325, 0.5513], ["Ga", 0.0007, 0.3327, 0.5505], ["N", 0.0, 0.5, 0.5373], ["N", 0.1667, 0.8333, 0.5373], ["N", 0.0, 0.0, 0.5373], ["N", 0.1667, 0.3333, 0.5373], ["N", 0.3333, 0.6667, 0.5373], ["N", 0.3333, 0.1667, 0.5373], ["N", 0.5, 0.5, 0.5373], ["N", 0.6667, 0.8333, 0.5373], ["N", 0.5, 0.0, 0.5373], ["N", 0.6667, 0.3333, 0.5373], ["N", 0.8333, 0.6667, 0.5373], ["N", 0.8333, 0.1667, 0.5373], ["Ga", 0.0, 0.5, 0.4949], ["Ga", 0.1667, 0.8333, 0.4949], ["Ga", 0.0, 0.0, 0.4949], ["Ga", 0.1667, 0.3333, 0.4949], ["Ga", 0.3333, 0.6667, 0.4949], ["Ga", 0.3333, 0.1667, 0.4949], ["Ga", 0.5, 0.5, 0.4949], ["Ga", 0.6667, 0.8333, 0.4949], ["Ga", 0.5, 0.0, 0.4949], ["Ga", 0.6667, 0.3333, 0.4949], ["Ga", 0.8333, 0.6667, 0.4949], ["Ga", 0.8333, 0.1667, 0.4949], ["N", 0.1667, 0.6667, 0.4811], ["N", 0.3333, 1.0, 0.4811], ["N", 0.1667, 0.1667, 0.4811], ["N", 0.3333, 0.5, 0.4811], ["N", 0.5, 0.8333, 0.4811], ["N", 0.5, 0.3333, 0.4811], ["N", 0.6667, 0.6667, 0.4811], ["N", 0.8333, 1.0, 0.4811], ["N", 0.6667, 0.1667, 0.4811], ["N", 0.8333, 0.5, 0.4811], ["N", 0.0, 0.8333, 0.4811], ["N", 1.0, 0.3333, 0.4811], ["Ga", 0.1667, 0.6667, 0.4387], ["Ga", 0.3333, 1.0, 0.4387], ["Ga", 0.1667, 0.1667, 0.4387], ["Ga", 0.3333, 0.5, 0.4387], ["Ga", 0.5, 0.8333, 0.4387], ["Ga", 0.5, 0.3333, 0.4387], ["Ga", 0.6667, 0.6667, 0.4387], ["Ga", 0.8333, 1.0, 0.4387], ["Ga", 0.6667, 0.1667, 0.4387], ["Ga", 0.8333, 0.5, 0.4387], ["Ga", 0.0, 0.8333, 0.4387], ["Ga", 1.0, 0.3333, 0.4387], ["N", 0.0, 0.5, 0.4248], ["N", 0.1667, 0.8333, 0.4248], ["N", 0.0, 0.0, 0.4248], ["N", 0.1667, 0.3333, 0.4248], ["N", 0.3333, 0.6667, 0.4248], ["N", 0.3333, 0.1667, 0.4248], ["N", 0.5, 0.5, 0.4248], ["N", 0.6667, 0.8333, 0.4248], ["N", 0.5, 0.0, 0.4248], ["N", 0.6667, 0.3333, 0.4248], ["N", 0.8333, 0.6667, 0.4248], ["N", 0.8333, 0.1667, 0.4248], ["Ga", 0.0, 0.5, 0.3825], ["Ga", 0.1667, 0.8333, 0.3825], ["Ga", 0.0, 0.0, 0.3825], ["Ga", 0.1667, 0.3333, 0.3825], ["Ga", 0.3333, 0.6667, 0.3825], ["Ga", 0.3333, 0.1667, 0.3825], ["Ga", 0.5, 0.5, 0.3825], ["Ga", 0.6667, 0.8333, 0.3825], ["Ga", 0.5, 0.0, 0.3825], ["Ga", 0.6667, 0.3333, 0.3825], ["Ga", 0.8333, 0.6667, 0.3825], ["Ga", 0.8333, 0.1667, 0.3825], ["N", 0.1667, 0.6667, 0.3686], ["N", 0.3333, 1.0, 0.3686], ["N", 0.1667, 0.1667, 0.3686], ["N", 0.3333, 0.5, 0.3686], ["N", 0.5, 0.8333, 0.3686], ["N", 0.5, 0.3333, 0.3686], ["N", 0.6667, 0.6667, 0.3686], ["N", 0.8333, 1.0, 0.3686], ["N", 0.6667, 0.1667, 0.3686], ["N", 0.8333, 0.5, 0.3686], ["N", 0.0, 0.8333, 0.3686], ["N", 1.0, 0.3333, 0.3686], ["H", 0.3333, 1.0, 0.3465], ["H", 0.1667, 0.1667, 0.3465], ["H", 0.3333, 0.5, 0.3465], ["H", 0.5, 0.8333, 0.3465], ["H", 0.6667, 0.6667, 0.3465], ["H", 0.6667, 0.1667, 0.3465], ["H", 0.8333, 0.5, 0.3465], ["H", 0.0, 0.8333, 0.3465], ["H", 1.0, 0.3333, 0.3465], ["Ga", 0.9987, 0.4958, 0.0009], ["Ga", 0.162, 0.8281, 0.0001], ["Ga", 0.9932, 0.9981, 0.9971], ["Ga", 0.1672, 0.3336, 0.9987], ["Ga", 0.3346, 0.6657, 0.9997], ["Ga", 0.3283, 0.1675, 0.0018], ["Ga", 0.4989, 0.5011, 0.0007], ["Ga", 0.6688, 0.8288, 0.0001], ["Ga", 0.4968, 0.9978, 0.0016], ["Ga", 0.6643, 0.3301, 0.0015], ["Ga", 0.8352, 0.6666, 0.9998], ["Ga", 0.8339, 0.166, 0.0011], ["N", 0.1674, 0.6635, 0.0138], ["N", 0.3283, 0.9981, 0.014], ["N", 0.1596, 0.1619, 0.0134], ["N", 0.3332, 0.5019, 0.0144], ["N", 0.5016, 0.8326, 0.0134], ["N", 0.4994, 0.3342, 0.0143], ["N", 0.6684, 0.663, 0.0145], ["N", 0.8298, 0.9976, 0.0139], ["N", 0.6644, 0.1631, 0.0146], ["N", 0.8312, 0.4981, 0.014], ["N", 0.0005, 0.8355, 0.0134], ["N", 0.0016, 0.3324, 0.0143], ["Ga", 0.1671, 0.6661, 0.0562], ["Ga", 0.3321, 0.9996, 0.0564], ["Ga", 0.1645, 0.1656, 0.0557], ["Ga", 0.3328, 0.5002, 0.0562], ["Ga", 0.5005, 0.833, 0.0561], ["Ga", 0.5002, 0.3341, 0.0565], ["Ga", 0.6671, 0.6659, 0.0564], ["Ga", 0.8333, 0.9996, 0.056], ["Ga", 0.6667, 0.1661, 0.0566], ["Ga", 0.833, 0.5003, 0.0563], ["Ga", 0.0003, 0.8346, 0.0557], ["Ga", 0.001, 0.3335, 0.0562], ["N", 0.0, 0.5, 0.0701], ["N", 0.1667, 0.8333, 0.0701], ["N", 0.0, 0.0, 0.0701], ["N", 0.1667, 0.3333, 0.0701], ["N", 0.3333, 0.6667, 0.0701], ["N", 0.3333, 0.1667, 0.0701], ["N", 0.5, 0.5, 0.0701], ["N", 0.6667, 0.8333, 0.0701], ["N", 0.5, 0.0, 0.0701], ["N", 0.6667, 0.3333, 0.0701], ["N", 0.8333, 0.6667, 0.0701], ["N", 0.8333, 0.1667, 0.0701], ["Ga", 0.0, 0.5, 0.1124], ["Ga", 0.1667, 0.8333, 0.1124], ["Ga", 0.0, 0.0, 0.1124], ["Ga", 0.1667, 0.3333, 0.1124], ["Ga", 0.3333, 0.6667, 0.1124], ["Ga", 0.3333, 0.1667, 0.1124], ["Ga", 0.5, 0.5, 0.1124], ["Ga", 0.6667, 0.8333, 0.1124], ["Ga", 0.5, 0.0, 0.1124], ["Ga", 0.6667, 0.3333, 0.1124], ["Ga", 0.8333, 0.6667, 0.1124], ["Ga", 0.8333, 0.1667, 0.1124], ["N", 0.1667, 0.6667, 0.1263], ["N", 0.3333, 1.0, 0.1263], ["N", 0.1667, 0.1667, 0.1263], ["N", 0.3333, 0.5, 0.1263], ["N", 0.5, 0.8333, 0.1263], ["N", 0.5, 0.3333, 0.1263], ["N", 0.6667, 0.6667, 0.1263], ["N", 0.8333, 1.0, 0.1263], ["N", 0.6667, 0.1667, 0.1263], ["N", 0.8333, 0.5, 0.1263], ["N", 0.0, 0.8333, 0.1263], ["N", 1.0, 0.3333, 0.1263], ["Ga", 0.1667, 0.6667, 0.1687], ["Ga", 0.3333, 1.0, 0.1687], ["Ga", 0.1667, 0.1667, 0.1687], ["Ga", 0.3333, 0.5, 0.1687], ["Ga", 0.5, 0.8333, 0.1687], ["Ga", 0.5, 0.3333, 0.1687], ["Ga", 0.6667, 0.6667, 0.1687], ["Ga", 0.8333, 1.0, 0.1687], ["Ga", 0.6667, 0.1667, 0.1687], ["Ga", 0.8333, 0.5, 0.1687], ["Ga", 0.0, 0.8333, 0.1687], ["Ga", 1.0, 0.3333, 0.1687], ["N", 0.0, 0.5, 0.1825], ["N", 0.1667, 0.8333, 0.1825], ["N", 0.0, 0.0, 0.1825], ["N", 0.1667, 0.3333, 0.1825], ["N", 0.3333, 0.6667, 0.1825], ["N", 0.3333, 0.1667, 0.1825], ["N", 0.5, 0.5, 0.1825], ["N", 0.6667, 0.8333, 0.1825], ["N", 0.5, 0.0, 0.1825], ["N", 0.6667, 0.3333, 0.1825], ["N", 0.8333, 0.6667, 0.1825], ["N", 0.8333, 0.1667, 0.1825], ["Ga", 0.0, 0.5, 0.2249], ["Ga", 0.1667, 0.8333, 0.2249], ["Ga", 0.0, 0.0, 0.2249], ["Ga", 0.1667, 0.3333, 0.2249], ["Ga", 0.3333, 0.6667, 0.2249], ["Ga", 0.3333, 0.1667, 0.2249], ["Ga", 0.5, 0.5, 0.2249], ["Ga", 0.6667, 0.8333, 0.2249], ["Ga", 0.5, 0.0, 0.2249], ["Ga", 0.6667, 0.3333, 0.2249], ["Ga", 0.8333, 0.6667, 0.2249], ["Ga", 0.8333, 0.1667, 0.2249], ["N", 0.1667, 0.6667, 0.2387], ["N", 0.3333, 1.0, 0.2387], ["N", 0.1667, 0.1667, 0.2387], ["N", 0.3333, 0.5, 0.2387], ["N", 0.5, 0.8333, 0.2387], ["N", 0.5, 0.3333, 0.2387], ["N", 0.6667, 0.6667, 0.2387], ["N", 0.8333, 1.0, 0.2387], ["N", 0.6667, 0.1667, 0.2387], ["N", 0.8333, 0.5, 0.2387], ["N", 0.0, 0.8333, 0.2387], ["N", 1.0, 0.3333, 0.2387], ["H", 0.3333, 1.0, 0.2608], ["H", 0.1667, 0.1667, 0.2608], ["H", 0.3333, 0.5, 0.2608], ["H", 0.5, 0.8333, 0.2608], ["H", 0.6667, 0.6667, 0.2608], ["H", 0.6667, 0.1667, 0.2608], ["H", 0.8333, 0.5, 0.2608], ["H", 0.0, 0.8333, 0.2608], ["H", 1.0, 0.3333, 0.2608], ["O", 0.1382, 0.4815, 0.8298], ["Al", 0.4123, 0.5403, 0.7807], ["O", 0.5993, 0.9886, 0.8932], ["O", 0.1819, 0.3567, 0.8792], ["O", 0.9591, 0.8356, 0.6998], ["O", 0.0922, 0.0532, 0.8678], ["O", 0.6218, 0.2332, 0.8721], ["Al", 0.0581, 0.1866, 0.8748], ["Al", 0.5816, 0.0689, 0.7698], ["O", 0.5428, 0.6798, 0.9064], ["Al", 0.2034, 0.7207, 0.885], ["Al", 0.4843, 0.1595, 0.9487], ["Nb", 0.8391, 0.5795, 0.887], ["O", 0.1882, 0.3588, 0.6483], ["O", 0.087, 0.8842, 0.7681], ["Al", 0.0693, 0.6008, 0.8265], ["Al", 0.8287, 0.8129, 0.9396], ["Al", 0.2561, 0.5015, 0.8583], ["O", 0.9205, 0.9798, 0.7393], ["O", 0.1263, 0.814, 0.649], ["Al", 0.8747, 0.0611, 0.7691], ["O", 0.4865, 0.6897, 0.802], ["Al", 0.5591, 0.1417, 0.833], ["O", 0.5169, 0.1906, 0.693], ["O", 0.3345, 0.3242, 0.6983], ["O", 0.4283, 0.5092, 0.8512], ["Al", 0.8193, 0.0521, 0.8386], ["O", 0.2699, 0.1538, 0.6469], ["O", 0.8656, 0.6517, 0.7502], ["O", 0.4742, 0.6123, 0.6872], ["Nb", 0.4854, 0.4773, 0.7156], ["O", 0.0607, 0.1702, 0.9176], ["O", 0.5595, 0.5314, 0.6456], ["Nb", 0.6745, 0.7707, 0.8122], ["O", 0.0676, 0.1253, 0.7811], ["O", 0.0463, 0.1382, 0.688], ["Al", 0.3232, 0.8302, 0.9452], ["O", 0.8462, 0.1942, 0.9618], ["Al", 0.8647, 0.3691, 0.7732], ["O", 0.194, 0.3363, 0.9607], ["O", 0.518, 0.0195, 0.6458], ["O", 0.2094, 0.5727, 0.6963], ["Al", 0.6444, 0.8551, 0.8886], ["Al", 0.9881, 0.6422, 0.9424], ["O", 0.6852, 0.5972, 0.7063], ["Nb", 0.4044, 0.1485, 0.7255], ["Al", 0.3792, 0.706, 0.6846], ["O", 0.0524, 0.6624, 0.9069], ["O", 0.6984, 0.0193, 0.7518], ["O", 0.9249, 0.244, 0.7809], ["Al", 0.2971, 0.8934, 0.8224], ["O", 0.0225, 0.5002, 0.6412], ["O", 0.9374, 0.9778, 0.9587], ["Nb", 0.6625, 0.6918, 0.6682], ["O", 0.2322, 0.4413, 0.7806], ["O", 0.6642, 0.7786, 0.9614], ["O", 0.4527, 0.9932, 0.9615], ["O", 0.1814, 0.7575, 0.8492], ["Al", 0.9101, 0.1765, 0.6777], ["Al", 0.4912, 0.519, 0.8867], ["O", 0.1868, 0.7434, 0.7981], ["O", 0.2491, 0.2623, 0.8209], ["Al", 0.0443, 0.0099, 0.7113], ["O", 0.9542, 0.4556, 0.7427], ["O", 0.5361, 0.2785, 0.8176], ["O", 0.3515, 0.1685, 0.7686], ["O", 0.4238, 0.3744, 0.9115], ["Al", 0.1835, 0.0531, 0.783], ["O", 0.4611, 0.0347, 0.7418], ["O", 0.2164, 0.0537, 0.7161], ["O", 0.7131, 0.7649, 0.7678], ["Al", 0.4393, 0.3687, 0.8296], ["Nb", 0.8024, 0.7653, 0.7347], ["O", 0.7237, 0.3131, 0.6506], ["O", 0.8348, 0.6943, 0.6494], ["O", 0.977, 0.357, 0.6849], ["Al", 0.886, 0.4295, 0.6665], ["O", 0.3606, 0.2028, 0.9619], ["Al", 0.1541, 0.4897, 0.6619], ["O", 0.8659, 0.108, 0.8805], ["Al", 0.8199, 0.3402, 0.9431], ["Al", 0.3365, 0.3392, 0.9448], ["O", 0.4083, 0.0024, 0.8532], ["Al", 0.2302, 0.1181, 0.8453], ["Al", 0.216, 0.2388, 0.6695], ["O", 0.9949, 0.1924, 0.8368], ["O", 0.6521, 0.2871, 0.9614], ["Nb", 0.8875, 0.1075, 0.9267], ["O", 0.6746, 0.2609, 0.7732], ["O", 0.8517, 0.7358, 0.9059], ["O", 0.1475, 0.7144, 0.7336], ["O", 0.4725, 0.5061, 0.9607], ["O", 0.9486, 0.5793, 0.6884], ["O", 0.8065, 0.9752, 0.8036], ["O", 0.7112, 0.8354, 0.7042], ["Al", 0.6132, 0.1425, 0.6707], ["O", 0.8981, 0.1448, 0.6413], ["O", 0.9655, 0.4884, 0.9615], ["Al", 0.7368, 0.1681, 0.8789], ["O", 0.2235, 0.007, 0.8173], ["O", 0.6965, 0.8687, 0.852], ["O", 0.3883, 0.2476, 0.8609], ["O", 0.8123, 0.4733, 0.9209], ["O", 0.9245, 0.5554, 0.8552], ["O", 0.4579, 0.1443, 0.9122], ["Al", 0.6451, 0.9497, 0.7141], ["Al", 0.5268, 0.3105, 0.7796], ["O", 0.488, 0.4435, 0.7933], ["O", 0.7341, 0.1049, 0.6913], ["Nb", 0.1038, 0.2962, 0.8029], ["O", 0.4444, 0.5625, 0.7436], ["O", 0.5288, 0.3557, 0.7395], ["O", 0.8199, 0.243, 0.9131], ["O", 0.8723, 0.6945, 0.9602], ["O", 0.3016, 0.6415, 0.8808], ["O", 0.9485, 0.5248, 0.7957], ["O", 0.4767, 0.8606, 0.7016], ["O", 0.7345, 0.6611, 0.8234], ["O", 0.7182, 0.1343, 0.8398], ["O", 0.6682, 0.8279, 0.645], ["Nb", 0.0512, 0.6997, 0.7663], ["Al", 0.452, 0.0099, 0.8894], ["O", 0.3218, 0.863, 0.9086], ["Al", 0.0576, 0.5506, 0.7145], ["O", 0.3124, 0.6508, 0.6479], ["Al", 0.512, 0.293, 0.8881], ["Al", 0.5043, 0.6656, 0.9445], ["O", 0.6329, 0.4842, 0.88], ["O", 0.4841, 0.008, 0.8027], ["Al", 0.9871, 0.7419, 0.6721], ["O", 0.7749, 0.9127, 0.9161], ["O", 0.1573, 0.7819, 0.9605], ["O", 0.374, 0.7064, 0.9579]]}, "definitions": "The barrier for holes is the channel's valence edge less the insulator's, and that for electrons is the insulator's conduction edge less the channel's. By our own rule, the glass's valence edge passes over one filled level for every 20 anions, which in oxides usually puts it 0.2 to 0.7 eV under the highest, and with nitrogen can put it further. Its conduction edge passes over up to as many empty levels that are spread over fewer than ten atoms.", "run_times": ["r²SCAN and HSE06 on the channel's crystal (4 atoms): 11 s on 16 vCPUs (Intel Xeon).", "melt, quench and vibrations of the glass with PET-MAD, 6 runs (119 atoms): 934 to 1,156 s each on 4 vCPUs (Intel Xeon).", "r²SCAN relaxation of the glass in the DFT code, 6 runs (119 atoms): 106 to 622 s each on 16 vCPUs (AMD EPYC, Intel Xeon).", "levels of the glass in the DFT code, once with HSE06 and twice with dielectric-dependent PBE0, 6 runs (119 atoms): 239 to 442 s each on 16 vCPUs (AMD EPYC, Intel Xeon).", "melt and quench of the insulator on the channel with PET-MAD, 10 runs (301 atoms): 897 to 3,770 s each on 16 vCPUs (AMD EPYC, Intel Xeon).", "r²SCAN relaxation of the stack in the DFT code, 10 runs (391 atoms): 380 to 1,003 s each on 16 vCPUs (AMD EPYC, Intel Xeon)."]}